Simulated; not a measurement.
{"formula": "Mo4(P4O13)(PO4)(P2O7)", "space_group": "P-1", "property": "relaxed structure and formation energy", "method": {"name": "r²SCAN+U (U = 2.7 eV on Mo)", "program": "dft", "known_error": "On oxides and halides with a U in our tests, it missed measured formation enthalpies by 0.03 eV per atom and volumes by 1% on average. Its competing phases and elements may have used any of our builds. Put on one zero, their energies agreed within 0.13 meV per atom in nine of ten, but about one magnetic run in fifty ended in another state."}, "notes": ["DFT took every step of the relaxation. No distortion of lower symmetry was looked for, except any that an order of spins or orbitals brings, so the crystal may be unstable against one.", "The hull is built from a list of measured and predicted phases of these elements, in the same method. Most of those were relaxed by a learned potential and then loosely by DFT, which in a few left the potential's cell as it was.", "The energies of the metals with a U, and of O₂, F₂ and Cl₂, each have a shift that is fitted to measured formation enthalpies.", "A label such as Mo1 counts that element's sites, in the structure's order.", "The formation energy is relative to Mo's fitted energy, black P (measured enthalpies usually start from red P or else from white P, which lies higher) and O₂'s fitted energy.", "Our list of phases has no other structure of this formula, so none was compared.", "Its gap is called direct or indirect in the zone of the magnetic cell, which is twice as large as the crystal's primitive cell and folds its bands.", "The gap in r²SCAN+U may be too narrow, but a U on Mo or W can also open a gap in a crystal that is really a metal.", "r²SCAN+U can choose the wrong magnetic order, or give one to a crystal that really has none."], "caution": "Some of these results are doubtful; see the notes after them.", "structure": {"cell": {"a": 10.437, "b": 10.392, "c": 10.975, "alpha": 108.62, "beta": 111.97, "gamma": 104.6}, "sites": [["Mo", "2i", 0.0011, 0.1087, 0.2566], ["Mo", "2i", 0.0128, 0.6657, 0.8861], ["Mo", "2i", 0.4846, 0.8274, 0.4127], ["Mo", "2i", 0.498, 0.3857, 0.0756], ["P", "2i", 0.237, 0.1766, 0.1203], ["P", "2i", 0.2422, 0.9682, 0.2435], ["P", "2i", 0.2447, 0.5335, 0.046], ["P", "2i", 0.2494, 0.6088, 0.4815], ["P", "2i", 0.2721, 0.7756, 0.7664], ["P", "2i", 0.3044, 0.0554, 0.7411], ["P", "2i", 0.3102, 0.3805, 0.5669], ["O", "2i", 0.1127, 0.5018, 0.3356], ["O", "2i", 0.134, 0.2232, 0.1802], ["O", "2i", 0.1339, 0.9878, 0.6711], ["O", "2i", 0.1371, 1, 0.3004], ["O", "2i", 0.1315, 0.3989, 0.0335], ["O", "2i", 0.1448, 0.7772, 0.8016], ["O", "2i", 0.1414, 0.2872, 0.4714], ["O", "2i", 0.1473, 0.0625, 0.9615], ["O", "2i", 0.1676, 0.5729, 0.9249], ["O", "2i", 0.1709, 0.83, 0.1013], ["O", "2i", 0.1889, 0.6604, 0.5965], ["O", "2i", 0.3178, 0.1074, 0.2195], ["O", "2i", 0.3367, 0.6608, 0.2003], ["O", "2i", 0.3499, 0.5293, 0.5439], ["O", "2i", 0.3498, 0.7496, 0.4971], ["O", "2i", 0.3538, 0.4409, 0.7322], ["O", "2i", 0.3606, 0.9359, 0.7899], ["O", "2i", 0.358, 0.072, 0.6371], ["O", "2i", 0.3671, 0.3149, 0.1582], ["O", "2i", 0.3717, 0.4924, 0.008], ["O", "2i", 0.3824, 0.1994, 0.886], ["O", "2i", 0.3842, 0.7337, 0.8566], ["O", "2i", 0.3813, 0.9765, 0.3689], ["O", "2i", 0.4113, 0.3114, 0.5357]], "relaxed_in": "r²SCAN+U (U = 2.7 eV on Mo)", "before_relaxation": {"source": "a calculated one from the Materials Project", "space_group": "P-1", "cell": {"a": 10.561, "b": 10.585, "c": 11.079, "alpha": 108.74, "beta": 111.82, "gamma": 104.33}, "sites": [["Mo", "2i", 0.0027, 0.1063, 0.2606], ["Mo", "2i", 0.0113, 0.6617, 0.8859], ["Mo", "2i", 0.4856, 0.8266, 0.4127], ["Mo", "2i", 0.497, 0.3807, 0.0744], ["P", "2i", 0.2328, 0.1723, 0.1182], ["P", "2i", 0.24, 0.9644, 0.2434], ["P", "2i", 0.2482, 0.535, 0.0472], ["P", "2i", 0.2491, 0.6076, 0.4814], ["P", "2i", 0.2694, 0.7762, 0.7667], ["P", "2i", 0.3026, 0.0538, 0.7388], ["P", "2i", 0.3082, 0.3806, 0.5678], ["O", "2i", 0.1116, 0.5046, 0.3369], ["O", "2i", 0.1307, 0.2207, 0.1793], ["O", "2i", 0.1334, 0.9904, 0.6676], ["O", "2i", 0.1381, 0.9964, 0.3043], ["O", "2i", 0.1403, 0.404, 0.041], ["O", "2i", 0.1399, 0.7762, 0.7988], ["O", "2i", 0.1409, 0.2869, 0.4755], ["O", "2i", 0.1431, 0.0618, 0.9593], ["O", "2i", 0.167, 0.5683, 0.9232], ["O", "2i", 0.1678, 0.8262, 0.1029], ["O", "2i", 0.1908, 0.6607, 0.5982], ["O", "2i", 0.3106, 0.1006, 0.2153], ["O", "2i", 0.3399, 0.6653, 0.1978], ["O", "2i", 0.3461, 0.5249, 0.54], ["O", "2i", 0.351, 0.7449, 0.4966], ["O", "2i", 0.3538, 0.4456, 0.7333], ["O", "2i", 0.3556, 0.9342, 0.789], ["O", "2i", 0.3585, 0.0669, 0.6358], ["O", "2i", 0.365, 0.3065, 0.1569], ["O", "2i", 0.3747, 0.493, 0.0091], ["O", "2i", 0.3806, 0.1967, 0.8827], ["O", "2i", 0.3814, 0.7376, 0.8605], ["O", "2i", 0.3819, 0.976, 0.3682], ["O", "2i", 0.4086, 0.3112, 0.5368]]}}, "values": {"formation_energy_eV_per_atom": -2.33, "energy_above_hull_meV_per_atom": 21, "band_gap_eV": 1.04, "gap_is_direct": true, "least_direct_gap_eV": 1.04, "density_g_per_cm3": 3.45, "volume_Å3_per_atom": 13.54, "magnetic_order": "antiferromagnetic", "kind_of_order_is_decided_in_this_method": true, "net_moment_μB_per_formula_unit": 0.0, "dimensions_of_bonding": 3, "is_polar": false, "nearest_neighbours_Å": {"P–O": 1.48, "Mo–O": 1.95}, "neighbours": {"Mo1, Mo2 and Mo3": "6 O at 2.04 to 2.22 Å [MoO₆ octahedron, angles 80 to 109°]", "Mo4": "6 O at 1.95 to 2.26 Å [MoO₆ octahedron, uneven bonds, angles 79 to 105°]", "P1, P2, P3, P4, P5, P6 and P7": "4 O at 1.48 to 1.65 Å", "O1, O3, O4, O5, O7, O8, O9, O10, O13, O15, O16, O18, O19, O21, O22 and O24": "1 P at 1.48 to 1.55 Å and 1 Mo at 1.95 to 2.11 Å (P–O–Mo 129 to 176°)", "O2, O6 and O23": "1 P at 1.52 to 1.55 Å and 2 Mo at 2.17 to 2.22 Å", "O11, O12, O14 and O17": "2 P at 1.57 to 1.65 Å (129 to 133° apart)", "O20": "1 P at 1.64 Å and 2 Mo at 2.01 and 2.26 Å"}, "shortest_distances_of_other_pairs_Å": {"Mo–Mo": 3.21}, "lowest_mixture_of_other_formulas": [{"formula": "MoP3O9", "space_group": "Cc", "share_of_atoms": 0.371, "formation_energy_eV_per_atom": -2.367, "structure_is_from": "the Materials Project"}, {"formula": "MoPO4", "space_group": "Cmcm", "share_of_atoms": 0.343, "formation_energy_eV_per_atom": -2.339, "structure_is_by_analogy": true}, {"formula": "MoP2O7", "space_group": "P2_1", "share_of_atoms": 0.286, "formation_energy_eV_per_atom": -2.345, "structure_is_from": "the Materials Project"}], "energy_above_that_mixture_meV_per_atom": 21}, "notes_on_the_results": {"notes": ["Through its 6 O, each Mo shares an edge with 1 Mo, and corners with 6 P. Through its 4 O, each P shares corners with 2 to 5 Mo and 0 to 2 P (P–O–P 129 to 133°).", "Started from a learned potential's guess instead, DFT ends with 3 of the 70 atoms over 0.15 Å from the places that are given, by up to 0.20 Å for O, and with other spins. That is 5 meV higher for all 70 atoms together, though on another k-mesh.", "Occupations of the d shells' natural orbitals, out of 1 for each spin, with U = 2.7 eV on Mo: Mo1, majority 0.98 × 2, 0.97, 0.27, 0.26 and minority 0.23 × 2, 0.10, 0.09 × 2; Mo2, majority 0.98 × 2, 0.97, 0.26, 0.25 and minority 0.23, 0.22, 0.10, 0.09, 0.08; Mo3, majority 0.98 × 3, 0.26, 0.25 and minority 0.23, 0.22, 0.10, 0.09, 0.08; Mo4, majority 0.98, 0.97, 0.34, 0.31, 0.30 and minority 0.30, 0.28, 0.20, 0.15, 0.12.", "The electrons with a U may settle in several states, and this is the lowest that a search found in this cell.", "A U works against bonds between atoms of Mo or W, and favours moments in their place. In our tests the U stretched the Mo–Mo pairs of four halides 0.6 to 0.7 Å beyond their measured lengths, which r²SCAN alone missed by 0.2 to 0.3. It stretched two other crystals' by 0.2, and left several as they were. In this crystal, atoms of Mo or W have moments, and their polyhedra share edges or faces. Not all such neighbours really bond. But if these do, their moments, their couplings and the gap may be false, and a form with shorter bonds may be more stable. An oxide may also seem much more stable than it is: of 36 with such moments, the U lowered the energy above the hull in 28, and by over 100 meV per atom in 11."]}, "run_times": {"relaxation_and_ground_state": ["The learned potential PET-MAD, first guess at the structure, which DFT may not use (70 atoms): 48 s on 4 vCPUs (AMD EPYC).", "r²SCAN+U single point, 6 runs (70 atoms, spin-polarised): from 4 s (12 k-points) to 8 s (18 k-points) on one H100 GPU, summing to 32 s.", "r²SCAN+U single point, 7 runs (70 atoms, spin-polarised): from 30 s (12 k-points) to 2.9 min (4×4×4 k-mesh) on 16 vCPUs, summing to 12 min.", "r²SCAN+U single point, 2 runs (70 atoms, 18 k-points, spin-polarised): 2.8 to 6.5 min each on 4 vCPUs (AMD EPYC).", "r²SCAN+U search for the lowest filling of the orbitals, 4 runs (spin-polarised, light settings): from 84 s to 21 min (both of those: 70 atoms, 8 k-points) on 16 vCPUs, summing to 35 min.", "r²SCAN+U search for the lowest filling of the orbitals (70 atoms, 8 k-points, spin-polarised, light settings): 93 s on one H100 GPU.", "r²SCAN+U relaxation, 3 runs (70 atoms, spin-polarised): from 1.9 min (12 k-points, 9 steps) to 30 min (48 k-points, 18 steps) on 16 vCPUs (AMD EPYC), summing to 36 min.", "r²SCAN+U relaxation, 2 runs (spin-polarised): 8 s (70 atoms, 3×3×3 k-mesh, 7 steps) and 19 s (140 atoms, 12 k-points, 8 steps) on one H100 GPU.", "r²SCAN+U single point, 144 runs: from 18 s (70 atoms, 3×3×3 k-mesh, light settings) to 16 min (140 atoms, 32 k-points, spin-polarised) on 16 vCPUs, summing to 5.3 h.", "r²SCAN+U relaxation, 12 runs (spin-polarised): from 83 s (70 atoms, 3×3×3 k-mesh, 8 steps) to 13 min (140 atoms, 12 k-points, 8 steps) on 16 vCPUs, summing to 69 min.", "r²SCAN+U single point with band energies, 2 runs (140 atoms, 32 k-points, spin-polarised): 10 min (bands at 36 k-points) and 13 min (bands at 54 k-points) on 16 vCPUs (Intel Xeon).", "Together these used 132 vCPU-hours and 2.5 min of an H100."]}}